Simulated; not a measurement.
{"formula": "Ca2Rh5GaSi2", "space_group": "P4/mbm", "property": "electric field gradients and quadrupole couplings", "method": {"name": "r²SCAN", "program": "dft", "known_error": "In our tests on 74 crystals, 83 quadrupole couplings of various elements lay typically 10% from the measured ones, and within 25% four times in five, though small ones can be far off."}, "notes": ["The gradients are for atoms at rest. Vzz is the tensor's principal value of largest size. A coupling is the size of eQVzz/h, for the isotope's tabulated quadrupole moment Q (Stone, IAEA, INDC(NDS)-0833, 2021). A site's number counts its element's sites in the structure's order."], "caution": "Some of these results are doubtful; see the notes after them.", "values": {"sites": {"Ca": {"Vzz_1e21_V_per_m2": 3.25, "asymmetry": 0.95, "isotope": "43Ca", "quadrupole_coupling_size_MHz": 3.2, "highest_NQR_line_MHz": 0.621}, "Rh1": {"Vzz_1e21_V_per_m2": -4.11, "asymmetry": 0.78}, "Rh2": {"Vzz_1e21_V_per_m2": -2.12, "asymmetry": 0.01}, "Ga": {"Vzz_1e21_V_per_m2": 5.36, "asymmetry": 0.0, "Vzz_axis": "along c", "isotope": "69Ga", "quadrupole_coupling_size_MHz": 22.2, "highest_NQR_line_MHz": 11.1}, "Si": {"Vzz_1e21_V_per_m2": 0.6, "asymmetry": 0.48}}}, "structure": {"cell": {"a": 9.933, "c": 3.192}, "sites": [["Ca", "4g", 0.1729, 0.6729, 0], ["Rh", "2c", 0, 0.5, 0.5], ["Rh", "8j", 0.0679, 0.207, 0.5], ["Ga", "2a", 0, 0, 0], ["Si", "4g", 0.3725, 0.8725, 0]], "relaxed_in": "r²SCAN", "starting_structure": "a calculated one from the Alexandria database"}, "ground_state": {"method": "r²SCAN", "program": "dft", "energy_above_hull_meV_per_atom": 24, "magnetic_order": "none"}, "notes_on_the_results": {"notes": ["By Löwdin's projections, Ga's p orbital along the axis of Vzz holds 0.65 electrons, and the two across it 0.84 each on average. These counts move charge from anions to cations, so they compare only between sites with like neighbours, and to about 0.03 electron. In our tests an imbalance of under 0.2 electron followed the gradient poorly.", "At Ca, Rh1, Rh2 and Si, a coarser mesh of k-points may change the gradient by up to a quarter, or by 0.04 × 10²¹ V/m² where it is small.", "Where the asymmetry is near 1, Vzz's sign and axis say little."]}, "run_times": {"this_property": ["r²SCAN single point with electric field gradients, 2 runs (20 atoms): 15 s (600 k-points) and 20 s (288 k-points) on 16 vCPUs.", "r²SCAN single point (20 atoms, 288 k-points): 29 s on 16 vCPUs (Intel Xeon).", "Together these used 17 vCPU-minutes."]}}